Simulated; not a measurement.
{"formula": "Y2HgI6", "space_group": "P-31m", "property": "effective masses", "method": {"name": "r²SCAN+rVV10 without spin–orbit coupling or phonons, as the bare bands' conductivity masses, averaged over each edge's carriers at 300 K", "program": "The DFT code and BoltzTraP2 26.3.1", "known_error": "In our tests against HSE06 with spin–orbit coupling, r²SCAN's mean masses were 8% off for the electrons of 12 semiconductors and 13% off for the holes of nine, which were mostly too light."}, "notes": ["A carrier's mass is the harmonic mean over directions.", "The distance to the next band is the least at one k-point, among the states within 0.1 eV of the edge.", "Spin–orbit coupling on its heavy atoms can change the masses markedly.", "The remaining notes are on the crystal's structure and ground state.", "The gap of a halide in r²SCAN+rVV10 is typically 25 to 35% too narrow, by our tests."], "caution": "The crystal's structure or ground state is in some doubt; see the notes after the results.", "values": {"electron_mass_mₑ": 1.1, "electron_masses_by_direction_mₑ": {"in the ab plane": 1.1, "along c": 1.3}, "electron_density_of_states_mass_mₑ": 2.6, "effective_density_of_conduction_states_at_300_K_per_cm3": 1e+20, "conduction_bottom_at": "L", "distance_to_the_next_conduction_band_eV": 0.0, "hole_mass_mₑ": 0.59, "hole_masses_by_direction_mₑ": {"in the ab plane": 0.74, "along c": 0.42}, "hole_density_of_states_mass_mₑ": 0.58, "effective_density_of_valence_states_at_300_K_per_cm3": 1.1e+19, "valence_top_at": "A", "distance_to_the_next_valence_band_eV": 1.13}, "structure": {"cell": {"a": 7.587, "c": 8.603}, "sites": [["Y", "2c", "1/3", "2/3", 0], ["Hg", "1b", 0, 0, 0.5], ["I", "6k", 0.3539, 0, 0.2059]], "relaxed_in": "r²SCAN+rVV10", "starting_structure": "a calculated one from the Alexandria database"}, "ground_state": {"method": "r²SCAN+rVV10", "program": "dft", "energy_above_hull_meV_per_atom": 86, "magnetic_order": "none"}, "notes_on_the_results": {"notes": ["The remaining notes are on the crystal's structure and ground state.", "The crystal's strongest bonds, judged by their lengths, formed layers before its relaxation, and now form a three-dimensional network."]}, "run_times": {"this_property": ["r²SCAN+rVV10 single point with band energies (9 atoms, 3×3×3 k-mesh, bands at 24 k-points): 19 s on 4 vCPUs (Intel Xeon).", "r²SCAN+rVV10 single point with band energies, 4 runs (9 atoms, 3×3×3 k-mesh): from 11 s (bands at 144 k-points) to 33 s (bands at 320 k-points) on 16 vCPUs (Intel Xeon), summing to 96 s.", "BoltzTraP2, band interpolation and Boltzmann transport (9 atoms, 4 bands, 384 irreducible k-points): 3 s on 4 vCPUs (Intel Xeon).", "Together these used 27 vCPU-minutes."]}}